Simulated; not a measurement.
{"formula": "RbBa4Sb3O", "space_group": "I4/mcm", "property": "electric field gradients and quadrupole couplings", "method": {"name": "r²SCAN+rVV10", "program": "dft", "known_error": "In our tests on 74 crystals, 83 quadrupole couplings of various elements lay typically 10% from the measured ones, and within 25% four times in five, though small ones can be far off."}, "notes": ["The gradients are for atoms at rest. Vzz is the tensor's principal value of largest size. A coupling is the size of eQVzz/h, for the isotope's tabulated quadrupole moment Q (Stone, IAEA, INDC(NDS)-0833, 2021). A site's number counts its element's sites in the structure's order.", "Spin–orbit coupling is left out, which can move the gradients at and beside Sb. In our tests it moved some heavy elements' by next to nothing, and Bi's in Bi₂Se₃ by over half.", "The remaining notes are on the crystal's structure and ground state.", "Without spin–orbit coupling, a narrow gap in r²SCAN+rVV10 of a compound of Sb, Te, Hg or Tl can be too wide as well as too narrow."], "caution": "Some of these results are doubtful; see the notes after them.", "values": {"sites": {"Rb": {"Vzz_1e21_V_per_m2": 4.33, "asymmetry": 0.0, "isotope": "87Rb", "quadrupole_coupling_size_MHz": 14.0, "highest_NQR_line_MHz": 6.99}, "Ba": {"Vzz_1e21_V_per_m2": -7.65, "asymmetry": 0.94, "isotope": "137Ba", "quadrupole_coupling_size_MHz": 43.7, "highest_NQR_line_MHz": 24.9}, "Sb1": {"Vzz_1e21_V_per_m2": 1.26, "asymmetry": 0.0, "Vzz_axis": "along c", "isotope": "121Sb", "quadrupole_coupling_size_MHz": 16.5, "highest_NQR_line_MHz": 4.96}, "Sb2": {"Vzz_1e21_V_per_m2": 47.1, "asymmetry": 0.13, "Vzz_axis": "at right angles to c (towards a neighbouring Sb)", "isotope": "121Sb", "quadrupole_coupling_size_MHz": 618, "highest_NQR_line_MHz": 185}, "O": {"Vzz_1e21_V_per_m2": -0.29, "asymmetry": 0.0, "isotope": "17O", "quadrupole_coupling_size_MHz": 0.18, "highest_NQR_line_MHz": 0.054}}}, "structure": {"cell": {"a": 8.954, "c": 16.461}, "sites": [["Rb", "4c", 0, 0, 0], ["Ba", "16l", 0.1577, 0.6577, 0.1549], ["Sb", "4a", 0, 0, 0.25], ["Sb", "8h", 0.3863, 0.8863, 0], ["O", "4b", 0, 0.5, 0.25]], "relaxed_in": "r²SCAN+rVV10", "starting_structure": "a calculated one from the Materials Project"}, "ground_state": {"method": "r²SCAN+rVV10", "program": "dft", "energy_above_hull_meV_per_atom": 0, "magnetic_order": "none"}, "notes_on_the_results": {"notes": ["By Löwdin's projections, Sb1's p orbital along the axis of Vzz holds 1.40 electrons, and the two across it 1.35 each on average; Sb2's p orbital along the axis of Vzz holds 0.94 electrons, and the two across it 1.47 each on average. These counts move charge from anions to cations, so they compare only between sites with like neighbours, and to about 0.03 electron. In our tests such counts followed large changes of a gradient, but not always those of about 10%.", "Where the asymmetry is near 1, Vzz's sign and axis say little."]}, "run_times": {"this_property": ["r²SCAN+rVV10 single point with electric field gradients (18 atoms, 75 k-points): 28 s on 16 vCPUs (AMD EPYC).", "r²SCAN+rVV10 single point (18 atoms, 75 k-points): 20 s on 16 vCPUs (AMD EPYC).", "Together these used 13 vCPU-minutes."]}}